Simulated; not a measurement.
{"formula": "RbC4O2N2H3S", "space_group": "C2/m", "property": "band gap under pressure", "method": {"name": "r²SCAN, from cells of slightly less and more volume with the shape and atoms relaxed, at 0 K", "program": "dft", "known_error": "In our tests of r²SCAN on nine mostly stiff crystals without moments, the gap's dE/d ln V was on average 1.0 eV from the measured one and its dE/dP 7 meV per GPa, though a soft crystal's error per GPa can be many times that."}, "notes": ["The remaining notes are on the crystal's structure and ground state.", "The gap in r²SCAN is typically 20 to 30% too narrow, by our tests."], "values": {"gap_slope_with_pressure_meV_per_GPa": -172, "gap_slope_with_log_volume_eV": 2.45, "least_direct_gap_slope_with_log_volume_eV": 2.43, "hydrostatic_bulk_modulus_GPa": 14.2}, "structure": {"cell": {"a": 7.691, "b": 11.765, "c": 7.581, "beta": 100.38}, "sites": [["Rb", "4g", 0, 0.2501, 0], ["C", "4i", 0.1763, 0, 0.7187], ["C", "4i", 0.2737, 0, 0.3825], ["C", "8j", 0.2075, 0.1032, 0.6396], ["O", "8j", 0.197, 0.2003, 0.7077], ["N", "8j", 0.2447, 0.4025, 0.5295], ["H", "4i", 0.1381, 0, 0.8487], ["H", "8j", 0.2258, 0.3268, 0.5931], ["S", "4i", 0.3151, 0, 0.1709]], "relaxed_in": "r²SCAN", "starting_structure": "a measured one from the Crystallography Open Database"}, "ground_state": {"method": "r²SCAN", "program": "dft", "energy_above_hull_meV_per_atom": 78, "band_gap_eV": 3.24, "magnetic_order": "none"}, "notes_on_the_results": {"notes": ["With 2% less and more volume (steps of 0.02 in ln V), and the shape and atoms relaxed, the pressure changes by +0.31 and −0.26 GPa, which is a bulk modulus of 14.2 GPa. Each 1% of volume changes a by 0.56%, b by 0.11% and c by 0.22%, and the angles too.", "The r²SCAN gap changes by −49 meV when squeezed and by +49 meV when stretched, so dE/d ln V is 2.45 eV and dE/dP is −172.3 meV per GPa.", "The least direct gap changes by −49 meV when squeezed and by +49 meV when stretched, so its dE/d ln V is 2.43 eV and its dE/dP is −171.5 meV per GPa."]}, "run_times": {"this_property": ["r²SCAN relaxation in a fixed cell, 9 runs (26 atoms, 128 k-points): from 18 s (3 steps) to 53 s (7 steps) on 16 vCPUs, summing to 4.2 min.", "r²SCAN single point with band energies, 3 runs (26 atoms, 30 k-points, bands at 46 k-points): 10 to 11 s each on 16 vCPUs (AMD EPYC), summing to 31 s.", "Together these used 76 vCPU-minutes."]}}